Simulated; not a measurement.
{"formula": "Cs2CaCu3F12", "space_group": "R-3m", "property": "orbital make-up of the electronic states", "method": {"name": "r²SCAN, with Löwdin's projections of the states", "program": "our DFT code", "known_error": "In our tests on 61 crystals, our DFT code and VASP agreed within 0.05 eV on a centre and 1 point on a share nine times in ten, but another choice of orbitals often changes a share by 10 to 60% of itself, and typically moves a centre by 0.1 eV, or by 0.3 for an early metal's d and 0.7 for a metal's p."}, "notes": ["Our DFT code projects the states on free atoms' orbitals, made orthogonal by Löwdin's method, and our own script averages over energy, so counts and shares are approximate.", "A shell's centre is the mean energy of the middle 80% of its filled states, over all its element's atoms, and its marks are the means around their 10% and 90% points. Its count includes its share of the bonds, so a formally empty shell has one too.", "What a shell has below the lowest energy that is counted, as in the 2s bands of N, O and F, is left out, so its count can be short.", "Energies are from the Fermi level, and states are counted down to −12 eV, or −17 for Cs 5p. A shell may have gaps between its marks, so its centre is a mean and needn't be a level. Weight in a distant band can pull a mark far out, and the centre too.", "Densities of states are of both spins, and are converged to about 5%, except beside narrow peaks and in dips. Those at the Fermi level are averaged over about 0.1 eV, so beside a steep edge they take in its tail.", "The empty d shell of Cs isn't projected on, though those of Ca, Sr and Ba are. So the other atoms' figures take in part of that weight, and can read up to about a fifth higher than they would beside one of those three.", "The rest of the states lies in shells that aren't named, such as most elements' outer s, or in no orbital, as between the atoms. Most metals' empty p shells aren't projected on, so their neighbours' counts and shares take in part of that weight.", "The empty d shell of Ca is projected on for the shares, and not for the counts.", "The d shell of Ca is wide enough to take in part of the neighbours' states, so its weight at the Fermi level can be too high.", "These states are calculated without spin–orbit coupling, which would split Cs 5p.", "The remaining notes are on the crystal's structure and ground state.", "Without a U, r²SCAN can turn an insulating oxide or halide with moments into a metal.", "r²SCAN can give a metal moments that are too large, or that the real one lacks, and can choose the wrong order."], "caution": "The crystal's structure or ground state is in some doubt; see the notes after the results.", "values": {"filled_shells": {"Cs 5p": {"electrons_per_atom": 6.0, "centre_eV": -6.52, "lower_mark_eV": -6.8, "upper_mark_eV": -5.5}, "Cu 3d": {"electrons_per_atom": 8.8, "centre_eV": -3.9, "lower_mark_eV": -6.3, "upper_mark_eV": -1.8}, "F 2p": {"electrons_per_atom": 5.7, "centre_eV": -3.69, "lower_mark_eV": -6.0, "upper_mark_eV": -2.2}}, "states_at_the_fermi_level_per_eV_per_atom": 0.22, "mean_states_per_eV_per_atom_in_ranges_from_the_fermi_level": {"−1.5 to 0 eV": 0.076, "−0.3 to 0 eV": 0.12, "0 to 0.3 eV": 0.18, "0 to 1.5 eV": 0.18}, "shares_at_the_fermi_level_percent": {"Cu 3d": 63, "F 2p": 34, "the rest": 3}, "states_at_the_fermi_level_per_eV_per_atom_of_its_element": {"Ca 3d": 0.002, "Cu 3d": 0.83, "F 2p": 0.11}}, "structure": {"cell": {"a": 7.372, "c": 17.993}, "sites": [["Cs", "6c", 0, 0, 0.3849], ["Ca", "3a", 0, 0, 0], ["Cu", "9d", 0.5, 0, 0.5], ["F", "18h", 0.1273, 0.8727, 0.1734], ["F", "18h", 0.1527, 0.8473, 0.9372]], "relaxed_in": "r²SCAN", "starting_structure": "a calculated one from the Alexandria database"}, "ground_state": {"method": "r²SCAN", "program": "our DFT code", "energy_above_hull_meV_per_atom": 0, "magnetic_order": "ferrimagnetic", "kind_of_order_is_decided_in_this_method": false}, "notes_on_the_results": {"notes": ["Within 1.5 eV of the Fermi level the density of states, per eV and atom and averaged over about 0.1 eV, is highest (0.41) at +0.65 eV. It stays above half of that from +0.53 to +1.03 eV. Within 1.5 eV of the Fermi level it is lowest (0.000) at the upper end of that range.", "The remaining notes are on the crystal's structure and ground state.", "The magnetic order is undecided, since the lowest states are too close to rank with confidence.", "A non-collinear magnetic order, of which none was calculated, is likely to be lower.", "In its magnetic order, a distortion strains the crystal by up to 1.0% and shifts atoms by up to 0.03 Å, which is averaged out in the structure that is given.", "The ground state's Fermi level lies about 0.5 eV above a gap of about 0.5 eV, with 1 electron between them for every 18 atoms."]}, "run_times": {"this_property": ["Our DFT code, r²SCAN single point with density of states, 2 runs (18 atoms, 6×6×6 k-mesh, 11×11×11 k-mesh for the density of states, spin-polarised): 3.6 to 5.3 min each on 16 vCPUs (Intel Xeon).", "Of these, the runs added for the analysis of the shells (methods run: r²SCAN) used 85 vCPU-minutes.", "Of these, the runs added for the analysis of the Fermi level (methods run: r²SCAN) used 57 vCPU-minutes.", "A calculation may also rest on runs that weren't added for it."]}}